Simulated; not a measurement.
{"formula": "SrYBS4", "space_group": "P2_1/m", "property": "relaxed structure and formation energy", "method": {"name": "r²SCAN", "program": "dft", "known_error": "On compounds other than oxides and halides in our tests, it missed measured formation enthalpies by 0.06 eV per atom and volumes by 1.6% on average. Its competing phases and elements may have used any of our builds. Put on one zero, their energies agreed within 0.13 meV per atom in nine of ten, but about one magnetic run in fifty ended in another state."}, "notes": ["A learned potential took the relaxation's first steps, and DFT finished it. No distortion of lower symmetry was looked for, except any that an order of spins or orbitals brings, so the crystal may be unstable against one.", "The hull is built from a list of measured and predicted phases of these elements, in the same method. Most of those were relaxed by a learned potential and then loosely by DFT, which in a few left the potential's cell as it was.", "In our tests the cohesive energies of 22 transition metals missed by 0.4 eV per atom on average, and a compound carries its elements' errors in proportion.", "A label such as S1 counts that element's sites, in the structure's order.", "Our list of phases has no other structure of this formula, so none was compared.", "The gap in r²SCAN is typically 20 to 30% too narrow, by our tests."], "values": {"formation_energy_eV_per_atom": -1.747, "energy_above_hull_meV_per_atom": 35, "cohesive_energy_eV_per_atom": 5.16, "band_gap_eV": 2.1, "gap_is_direct": false, "least_direct_gap_eV": 2.39, "density_g_per_cm3": 3.57, "volume_Å3_per_atom": 20.99, "magnetic_order": "none", "dimensions_of_bonding": 3, "is_polar": false, "nearest_neighbours_Å": {"B–S": 1.92, "Y–S": 2.72, "Sr–S": 2.99}, "neighbours": {"Sr": "8 S at 2.99 to 3.26 Å", "Y": "8 S (6 at 2.72 to 2.83 and 2 at 3.30 Å) [1 more S at 3.67 Å]", "B": "4 S (2 at 1.92, 1 at 1.95 and 1 at 1.96 Å)", "S1": "1 B at 1.95 Å, 3 Y (1 at 2.73 and 2 at 3.30 Å) and 1 Sr at 3.02 Å", "S2": "1 B at 1.96 Å, 1 Y at 2.72 Å and 3 Sr (1 at 2.99 and 2 at 3.26 Å)", "S3": "1 B at 1.92 Å, 2 Y at 2.80 and 2.83 Å and 2 Sr at 3.03 and 3.13 Å"}, "shortest_distances_of_other_pairs_Å": {"Y–B": 3.24, "Sr–B": 3.6, "Sr–Y": 3.94}, "lowest_mixture_of_other_formulas": [{"formula": "SrB2S4", "space_group": "P2_1/c", "share_of_atoms": 0.5, "formation_energy_eV_per_atom": -1.101, "structure_is_from": "the Materials Project"}, {"formula": "SrY2S4", "space_group": "Pnma", "share_of_atoms": 0.5, "formation_energy_eV_per_atom": -2.462, "structure_is_from": "the Materials Project"}], "energy_above_that_mixture_meV_per_atom": 35}, "structure": {"cell": {"a": 6.156, "b": 6.296, "c": 7.953, "beta": 107.51}, "sites": [["Sr", "2e", 0.2202, 0.25, 0.429], ["Y", "2e", 0.2707, 0.25, 0.947], ["B", "2e", 0.717, 0.25, 0.8107], ["S", "2e", 0.8935, 0.25, 0.0597], ["S", "2e", 0.906, 0.25, 0.651], ["S", "4f", 0.4839, 0.509, 0.2355]], "relaxed_in": "r²SCAN", "before_relaxation": {"source": "a calculated one from the Alexandria database", "space_group": "P2_1/m", "cell": {"a": 6.18, "b": 6.309, "c": 7.988, "beta": 107.38}, "sites": [["Sr", "2e", 0.2193, 0.25, 0.4286], ["Y", "2e", 0.2711, 0.25, 0.9472], ["B", "2e", 0.7178, 0.25, 0.8108], ["S", "2e", 0.892, 0.25, 0.0587], ["S", "2e", 0.9067, 0.25, 0.652], ["S", "4f", 0.4829, 0.5093, 0.2355]]}}, "notes_on_the_results": {"notes": ["Through its 8 S, Sr shares faces with 2 Y, edges with 4 Sr, 2 Y and 3 B, and corners with 2 Sr, 4 Y and 2 B. Through its 8 S, Y shares faces with 2 Sr, edges with 2 Sr, 4 Y and 4 B, and corners with 4 Sr and 2 Y. Through its 4 S, B shares edges with 3 Sr and 4 Y, and corners with 2 Sr.", "The formation energy is relative to fcc Sr (ferromagnetic in r²SCAN, unlike the real metal; the moments lower that metal by about 8 meV per Sr atom), hcp Y (ferromagnetic in r²SCAN, unlike the real metal; the moments lower that metal by about 40 meV per Y atom), α-rhombohedral B and orthorhombic S₈.", "No moments survive from a start with parallel spins.", "The band gap is indirect, from Γ to the zone-boundary point k = (0.5, 0, 0). The least direct gap lies at a point near k = (0.35, 0, −0.04). Here k is in the reciprocal axes of the conventional cell."]}, "run_times": {"relaxation_and_ground_state": ["The learned potential PET-MAD, first guess at the structure, which DFT may not use (14 atoms): 14 s on 4 vCPUs (AMD EPYC).", "r²SCAN single point, 2 runs (14 atoms): 14 s (30 k-points, spin-polarised) and 19 s (120 k-points) on 4 vCPUs (AMD EPYC).", "r²SCAN relaxation (14 atoms, 30 k-points, 5 steps): 17 s on 4 vCPUs (AMD EPYC).", "r²SCAN single point with band energies (14 atoms, 30 k-points, bands at 99 k-points): 12 s on 16 vCPUs (AMD EPYC).", "r²SCAN single point with band energies, 2 runs (14 atoms, 30 k-points): 10 s (bands at 21 k-points) and 12 s (bands at 10 k-points) on 4 vCPUs (AMD EPYC).", "Together these used 8.9 vCPU-minutes."]}}